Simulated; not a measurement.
{"formula": "NaEuPd4", "space_group": "F-43m", "property": "Mössbauer parameters", "of": {"nucleus": "151Eu"}, "method": {"name": "r²SCAN", "program": "dft", "known_error": "In our tests its isomer shifts missed 26 measured ones by 1.3 mm/s on average, of a range of 14."}, "notes": ["The parameters are for atoms at rest. Velocities are for the γ ray of 21.54 keV.", "The isomer shift is against EuF₃, from the density at the nucleus by a straight line that is fitted to the measured shifts of 26 sites. It spreads the shifts of Eu(II) about half as widely again as they are measured. For Eu(III) it has held only in oxides and a fluoride. Beside Cl and Br, r²SCAN left that ion partly divalent, and its shift 4 mm/s too low.", "In a metal, Eu that is really trivalent or of intermediate valence can come out too nearly divalent, with a shift that is several mm/s too low.", "The remaining notes are on the crystal's structure and ground state.", "r²SCAN puts Eu's filled 4f levels too high, which narrows the gap of a compound of divalent Eu or closes it, and its volume can be 5% too small. It also binds trivalent Eu too weakly, by about 0.6 eV for each Eu atom beyond its usual error, in our test against measurement.", "r²SCAN can choose the wrong magnetic order in a metal."], "caution": "The crystal's structure or ground state is in some doubt; see the notes after the results.", "values": {"sites": {"Eu": {"isomer_shift_mm_per_s": -6.3, "quadrupole_coupling_mm_per_s": 0}}}, "structure": {"cell": {"a": 7.648}, "sites": [["Na", "4a", 0, 0, 0], ["Eu", "4c", 0.25, 0.25, 0.25], ["Pd", "16e", 0.6252, 0.6252, 0.6252]], "relaxed_in": "r²SCAN", "starting_structure": "a calculated one from the Open Quantum Materials Database"}, "ground_state": {"method": "r²SCAN", "program": "dft", "energy_above_hull_meV_per_atom": 0, "magnetic_order": "ferromagnetic", "kind_of_order_is_decided_in_this_method": false}, "notes_on_the_results": {"notes": ["No hyperfine field is given, since in our tests at Eu and Gd its contact part was 3 to 8 times the whole measured field.", "The remaining notes are on the crystal's structure and ground state.", "The magnetic order is undecided, since the lowest states are too close to rank with confidence."]}, "run_times": {"this_property": ["r²SCAN single point with electric field gradients (6 atoms, 15×15×15 k-mesh, spin-polarised): 49 s on 16 vCPUs (Intel Xeon).", "r²SCAN single point with electric field gradients (6 atoms, 12×12×12 k-mesh, spin-polarised): 3.8 min on 4 vCPUs (Intel Xeon).", "Together these used 28 vCPU-minutes."]}}